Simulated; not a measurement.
{"step": "TaH2* → TaH* + H*", "face": "ε-TaN(10-11)", "about": "Part of a network of reactions for the thermal atomic layer deposition of TaN on itself. The slab was cut from the crystal at rev-vdW-DF2's lattice (a = 5.210, c = 2.913 Å), and is 9.2 Å thick, with its lowest 58% of atoms held and N outermost. In rev-vdW-DF2 it had the lowest surface energy of 12 endings with the film's own formula, of 4 low-index faces that aren't polar, each in its smallest cell. In rev-vdW-DF2's tests of this slab with Cl, CO and an adatom, a finer k-mesh than the energies' moved an energy of adsorption by up to 0.02 eV (0.7%), a wider cell (where the site was the same) by 0.006 eV (0.3%), and more held layers by 0.03 eV (1.1%), where the percentages are of those energies' mean size. Vibrations are taken on a rigid slab, so by the reduced mass the stretch of a bond to one of its N, other than H's, can be a quarter or more too low. The film is taken to be this form of the crystal, though it may grow in another, or be amorphous.", "method": "Plane-wave PAW DFT in our DFT code. rev-vdW-DF2 made the structures and vibrations, from starts that learned potentials proposed, and r²SCAN+rVV10, optB88-vdW and RPBE are single points on those structures. optB88-vdW is close kin to rev-vdW-DF2, so their agreement shows little, and RPBE has no dispersion, so it binds large fragments too weakly. A star marks what is adsorbed. Each fragment is alone in its cell on a clean face, where a film that grows is crowded and rough. Energies are electronic, with no zero-point energy unless they say so. The slab is Ta48N48, with its lowest 56 atoms held, in a cell of 1.12 nm² by 25 Å, with a dipole correction. Its k-mesh is 2×2 shifted for structures and 3×3 shifted for energies, which are extrapolated from a Gaussian smearing of 0.2 eV. Each energy had a search for lower electronic states. rev-vdW-DF2's also tested for a magnet, and the other methods have spin only where it found one. Wavenumbers are with the slab held still, so by the reduced mass the stretch of a bond to one of its atoms is too low, by up to about half where that atom is much the lighter. Reactants and products are each at their lowest found, and apart, from runs that aren't among those timed here. Atoms count as bonded within 1.22 times the sum of their covalent radii plus 0.1 Å, and hollows of different stacking aren't told apart.", "search": "The learned potential PET-MAD began 18 scans and 40 guesses with the bonds half made, and refined the lowest, which it also tried at 24 other places. Another learned potential climbed from 32 copies of the lowest tops. A second search began from a low pose of TaH2* that DFT had relaxed, and DFT also tried pulling that apart. DFT tried 3 of the lowest paths, and a lower one may exist. Moves between sites and conformers are taken to be faster than the step. One calculator jumped between all these structures, which is the likely cause of any warning on its trajectory's energy.", "known_errors": ["Against 15 barriers of small molecules on Ru, Rh, Ir and NiAl, derived from measurements (three are those of functionals that match molecular beams, one of them RPBE), the mean absolute error was 0.41 eV (46% of the mean size) in rev-vdW-DF2, 0.50 (55%) in r²SCAN+rVV10, 0.35 (39%) in optB88-vdW and 0.16 (18%) in RPBE. On average rev-vdW-DF2 put the 7 from the gas 0.56 eV (77%) too low, the 5 splittings on the surface 0.29 eV (31%) too low and the 3 recombinations 0.28 eV (22%) too high. In rev-vdW-DF2, 29 differences between them of over 0.2 eV (0.87 on average) were 58% off, and 86% had the right sign. So rev-vdW-DF2 missed our pass mark (0.2 eV and 25%, with differences under 50% off and 85% right in sign). RPBE met it. Trends between faces are barely tested. No measured case had a halogen, a precursor or a large ligand, or was on Mo or a silicide.", "In all 26 whole reactions that were checked against tabulated enthalpies (of metal halides, carbonyls and RuO₄), all four methods put the way from the gaseous precursor to the film too far uphill, by a mean 1.6 to 1.9 eV a molecule (47% to 57% of the mean size). Their spread doesn't show this error, and how it's shared among the steps is unknown.", "A random 162 steps were searched again on PET-MAD alone, about three times as hard and from another seed. In rev-vdW-DF2 its top was over 0.1 eV lower (about 14% of a typical barrier) in 24, and that much higher in 11. Only 10 of the lower ones were converged saddles that lead to the products, and those were at most 0.5 eV lower.", "As a test of the program alone, VASP made r²SCAN+rVV10 single points on the same structures for 1099 steps of smaller fragments without spin. Its barriers differed from our DFT code's by a mean 0.004 eV (0.6% of their mean size), and by at most 0.03."], "outcome": "On the lowest proposed path DFT found no saddle, and its start relaxed straight to the products. The top is no stationary point: DFT relaxed it with its reacting coordinates held where PET-MAD's path was highest, and with springs on any other bond within the adsorbate that was about to part.", "top_above_the_reactants_eV": {"r²SCAN+rVV10": 0.54, "optB88-vdW": 0.44, "RPBE": 0.52}, "reaction_energy_eV": {"rev-vdW-DF2": 0.02, "r²SCAN+rVV10": 0.08, "optB88-vdW": 0.03, "RPBE": 0.08, "range": "0.06 eV, of values near zero (0.06 eV without RPBE)", "signs": "too near zero to tell"}, "rates": {"about": "By transition-state theory, at kT/h over the highest in free energy of the top and the two sides, with no tunnelling, diffusion or count of equivalent paths. Where two fragments meet, a constant is per site, and is to be multiplied by both coverages. The adsorbate's atoms vibrate harmonically on a rigid slab, with imaginary modes and those under 50 cm⁻¹ raised to that, which understates the entropy of what is loosely bound.", "°C": [200, 300, 400], "forward": {"rev-vdW-DF2_zero_point_change_to_the_top_eV": -0.04, "rev-vdW-DF2_prefactor_over_the_top_at_300_°C_per_s": "3.4e+12", "log10_rate_constant_per_s": {"rev-vdW-DF2": [8.4, 9.1, 9.6], "r²SCAN+rVV10": [7.2, 8.1, 8.8], "optB88-vdW": [8.2, 9.0, 9.6], "RPBE": [7.4, 8.3, 9.0], "range": [1.2, 1.0, 0.8], "range_without_RPBE": [1.2, 1.0, 0.8]}}, "backward": {"rev-vdW-DF2_zero_point_change_to_the_top_eV": -0.04, "rev-vdW-DF2_prefactor_over_the_top_at_300_°C_per_s": "2.6e+12", "log10_rate_constant_per_s": {"rev-vdW-DF2": [8.5, 9.2, 9.7], "r²SCAN+rVV10": [8.0, 8.8, 9.3], "optB88-vdW": [8.4, 9.1, 9.6], "RPBE": [8.2, 8.9, 9.5], "range": [0.5, 0.4, 0.4], "range_without_RPBE": [0.5, 0.4, 0.4]}}}, "in_rev-vdW-DF2": {"apart": {"TaH2*": "Ta to 2 N and 4 Ta; H to 1 Ta (×2)", "TaH*": "Ta to 2 N and 4 Ta; H to 1 Ta", "H*": "H to 2 Ta"}, "along_the_path": {"top": {"eV_against_the_top_on_the_structures_mesh": 0.0, "parting_Ta1–H2_Å": 2.13, "bonded": "Ta to 2 N and 4 Ta; H to 1 Ta (×2)"}, "after": {"eV_against_the_top_on_the_structures_mesh": -0.03, "parting_Ta1–H2_Å": 2.54, "bonded": "Ta to 2 N and 4 Ta; H to 2 Ta; H to 1 Ta"}}, "at_the_top": {"bonds_to_the_slab_Å": {"Ta1–N(s)": [1.99, 2.04], "Ta1–Ta(s)": [2.78, 2.84, 3.02, 3.37], "H2–Ta(s)": [1.95], "H3–Ta(s)": [1.95]}, "own_bonds_Å": {"Ta1–H2": 2.13, "Ta1–H3": 1.9}, "bader_charge_e": 0.18, "bader_charges_e": {"Ta1": 1.25, "H2": -0.52, "H3": -0.55}, "work_function_eV": {"clean": 4.28, "with_it": 3.9}, "d_band_centre_of_the_bonded_atoms_when_clean_eV": 0.95, "largest_move_of_a_slab_atom_Å": 0.18, "wavenumbers_cm-1": "91 144 186 458 674 693 1206 1277 1447", "structure_Å": "Ta1 0.00 0.00 0.93; H2 -1.73 1.15 0.43; H3 1.84 0.20 1.36; Ta(s) -1.69 0.20 -1.27; Ta(s) 0.32 -2.43 -0.84; Ta(s) 0.30 2.84 -0.86; N(s) 0.39 0.81 -0.90; Ta(s) 2.45 0.15 -0.48; N(s) -1.21 -1.39 0.18"}}, "notes": ["Another path has a saddle in rev-vdW-DF2, at +0.62 eV from this top."], "run_times": ["a search for a fragment's poses with the learned potential PET-MAD (99 atoms): 165 s on 16 vCPUs (AMD EPYC).", "a search for a step's saddles with the learned potential PET-MAD, 2 runs (99 atoms): 462 to 669 s each on 16 vCPUs (Intel Xeon).", "rev-vdW-DF2 search for a saddle and its ends in our DFT code, with the learned potential PET-MAD choosing the steps, 4 runs (99 atoms): 796 to 4,148 s each on 16 vCPUs (AMD EPYC, Intel Xeon).", "rev-vdW-DF2 relaxation of a slab in our DFT code (96 atoms): 72 s on 16 vCPUs (AMD EPYC).", "rev-vdW-DF2 single point on a slab in our DFT code, with a search for lower electronic states, 3 runs (96 to 99 atoms): 51 to 1,627 s each on 16 vCPUs (AMD EPYC, Intel Xeon).", "r²SCAN+rVV10 single point on a slab in our DFT code, with a search for lower electronic states, 2 runs (96 to 99 atoms): 514 to 997 s each on 16 vCPUs (AMD EPYC, Intel Xeon).", "optB88-vdW single point on a slab in our DFT code, with a search for lower electronic states, 2 runs (96 to 99 atoms): 78 to 120 s each on 16 vCPUs (AMD EPYC).", "RPBE single point on a slab in our DFT code, with a search for lower electronic states, 2 runs (96 to 99 atoms): 153 to 157 s each on 16 vCPUs (Intel Xeon).", "searches for saddles and their ends with a learned potential, and not DFT (99 atoms): 17 s on one shared H100.", "rev-vdW-DF2 force constants of an adsorbate by finite differences in our DFT code (99 atoms): 531 s on 16 vCPUs (Intel Xeon)."]}